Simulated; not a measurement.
{"series": "Wet etching of Ge(GeH₃)(OH)₂–H, with 3 further water molecules", "what_changes": "the etchant", "about": "These values are gathered from the members' own records, and the series may have further members that aren't given here. A pair of members is compared in the methods that have both. The methods disagree on it if two put it in opposite orders, each by more than any stated margin, and it's otherwise too close to tell if one is within that margin. Signs are counted likewise. A percentage is null where the mean size is within the margin. Agreement between methods doesn't show that they're right.", "quantities": [{"quantity": "the free-energy barrier at 25 °C, in kJ/mol, as the largest rise from the separate reactants, their complex or an intermediate", "methods_and_checks": ["Each cluster is a free molecule, whose name gives the bond that breaks after a dash, or as atoms 1 and 2 of its SMILES, and one step's rate isn't a film's etch rate. The functionals' values are def2-TZVPD single points by PySCF 2.15.1, in SMD water unless another continuum is named, on B3LYP-D4's structures, which a learned potential proposed, and with B3LYP-D4's vibrations. Any CCSD(T) is Psi4 1.11's DLPNO, with MP2's correction to the basis limit and ωB97M-V's solvation. The separate reactants are the cluster alone, and the etchant with its waters, each at 1 mol/L but for water, which is pure. Every method's barrier is along the path whose top is the lowest found by ωB97M-V, though it may start from a minimum beside that path, and every method's highest free energy is on that same path, which needn't be the lowest by the other methods. These calculations missed their check against measurements. ωB97M-V's barriers are 13 kJ/mol (17%) off on average for molecules in water, and order 49 of 53 clearly different pairs rightly, but its differences are about as far off as the measured ones are large. Against films' etch rates it's 27 kJ/mol (30%) off for Si, Ge and their compounds, and 44 (54%) too low for metals' oxides. It orders only 24 of 35 clear pairs of films rightly, and wrongly makes nitride faster than silica in dilute HF, and Ge slower than Si in H₂O₂.", {"for": ["OH⁻"], "about": "Water's own path also runs in such a bath, so a barrier above water's doesn't mean that this etchant slows the step."}, {"for": ["H₂O₂, as an oxidant", "HO₂⁻, as an oxidant"], "about": "In our oxidations by peroxides, ωB97M-V is on average 14 kJ/mol (about 12% of the barrier) above CCSD(T) at 100 highest saddles whose O–O is over 1.7 Å, by up to 49, but on average level with it at 292 shorter ones. So a barrier with a long O–O is probably too high, and its choice between two mechanisms with unlike O–O lengths is unreliable."}, {"for": ["H₂O₂, as an oxidant", "HO₂⁻, as an oxidant"], "about": "The products' complex is the lowest oxidised form that was found, which may lie further steps beyond the last saddle."}], "members": [{"member": "water", "note": "Associative.", "ωB97M-V": 148.1, "PBE0-D3(BJ)": 134.3, "r²SCAN-D4": 117.2, "LC-ωPBE-D3(BJ)": 151.4, "ωB97M-V in C-PCM": 144.2}, {"member": "OH⁻", "note": "Associative.", "ωB97M-V": 95.0, "PBE0-D3(BJ)": 94.0, "r²SCAN-D4": 85.3, "LC-ωPBE-D3(BJ)": 105.1, "ωB97M-V in C-PCM": 83.3}, {"member": "HF", "note": "Associative.", "ωB97M-V": 119.5, "PBE0-D3(BJ)": 110.5, "r²SCAN-D4": 93.1, "LC-ωPBE-D3(BJ)": 124.9, "ωB97M-V in C-PCM": 113.7}, {"member": "F⁻", "note": "Associative.", "ωB97M-V": 146.3, "PBE0-D3(BJ)": 137.0, "r²SCAN-D4": 122.4, "LC-ωPBE-D3(BJ)": 154.1, "ωB97M-V in C-PCM": 138.6}, {"member": "HF₂⁻", "note": "Associative.", "ωB97M-V": 123.3, "PBE0-D3(BJ)": 116.3, "r²SCAN-D4": 98.1, "LC-ωPBE-D3(BJ)": 132.2, "ωB97M-V in C-PCM": 115.1}, {"member": "H₂O₂, as an oxidant", "note": "Oxidation in several steps.", "ωB97M-V": 146.0, "PBE0-D3(BJ)": 132.6, "LC-ωPBE-D3(BJ)": 168.1, "ωB97M-V in C-PCM": 142.1}, {"member": "HO₂⁻, as an oxidant", "note": "Oxidation in several steps.", "ωB97M-V": 119.8, "PBE0-D3(BJ)": 104.2, "r²SCAN-D4": 70.5, "LC-ωPBE-D3(BJ)": 147.1, "ωB97M-V in C-PCM": 107.4}]}, {"quantity": "the path's highest free energy above the separate reactants at 25 °C, in kJ/mol", "methods_and_checks": ["Each cluster is a free molecule, whose name gives the bond that breaks after a dash, or as atoms 1 and 2 of its SMILES, and one step's rate isn't a film's etch rate. The functionals' values are def2-TZVPD single points by PySCF 2.15.1, in SMD water unless another continuum is named, on B3LYP-D4's structures, which a learned potential proposed, and with B3LYP-D4's vibrations. Any CCSD(T) is Psi4 1.11's DLPNO, with MP2's correction to the basis limit and ωB97M-V's solvation. The separate reactants are the cluster alone, and the etchant with its waters, each at 1 mol/L but for water, which is pure. Every method's barrier is along the path whose top is the lowest found by ωB97M-V, though it may start from a minimum beside that path, and every method's highest free energy is on that same path, which needn't be the lowest by the other methods. These calculations missed their check against measurements. ωB97M-V's barriers are 13 kJ/mol (17%) off on average for molecules in water, and order 49 of 53 clearly different pairs rightly, but its differences are about as far off as the measured ones are large. Against films' etch rates it's 27 kJ/mol (30%) off for Si, Ge and their compounds, and 44 (54%) too low for metals' oxides. It orders only 24 of 35 clear pairs of films rightly, and wrongly makes nitride faster than silica in dilute HF, and Ge slower than Si in H₂O₂.", {"for": ["OH⁻"], "about": "Water's own path also runs in such a bath, so a barrier above water's doesn't mean that this etchant slows the step."}, {"for": ["H₂O₂, as an oxidant", "HO₂⁻, as an oxidant"], "about": "In our oxidations by peroxides, ωB97M-V is on average 14 kJ/mol (about 12% of the barrier) above CCSD(T) at 100 highest saddles whose O–O is over 1.7 Å, by up to 49, but on average level with it at 292 shorter ones. So a barrier with a long O–O is probably too high, and its choice between two mechanisms with unlike O–O lengths is unreliable."}, {"for": ["H₂O₂, as an oxidant", "HO₂⁻, as an oxidant"], "about": "The products' complex is the lowest oxidised form that was found, which may lie further steps beyond the last saddle."}], "members": [{"member": "water", "ωB97M-V": 148.1, "PBE0-D3(BJ)": 134.3, "r²SCAN-D4": 117.2, "LC-ωPBE-D3(BJ)": 151.4, "ωB97M-V in C-PCM": 144.2}, {"member": "OH⁻", "ωB97M-V": 95.0, "PBE0-D3(BJ)": 94.0, "r²SCAN-D4": 85.3, "LC-ωPBE-D3(BJ)": 105.1, "ωB97M-V in C-PCM": 83.3}, {"member": "HF", "ωB97M-V": 119.5, "PBE0-D3(BJ)": 110.5, "r²SCAN-D4": 93.1, "LC-ωPBE-D3(BJ)": 124.9, "ωB97M-V in C-PCM": 113.7}, {"member": "F⁻", "ωB97M-V": 146.3, "PBE0-D3(BJ)": 137.0, "r²SCAN-D4": 122.4, "LC-ωPBE-D3(BJ)": 154.1, "ωB97M-V in C-PCM": 138.6}, {"member": "HF₂⁻", "ωB97M-V": 123.3, "PBE0-D3(BJ)": 116.3, "r²SCAN-D4": 98.1, "LC-ωPBE-D3(BJ)": 132.2, "ωB97M-V in C-PCM": 115.1}, {"member": "H₂O₂, as an oxidant", "ωB97M-V": 146.0, "PBE0-D3(BJ)": 132.6, "LC-ωPBE-D3(BJ)": 168.1, "ωB97M-V in C-PCM": 142.1}, {"member": "HO₂⁻, as an oxidant", "ωB97M-V": 119.8, "PBE0-D3(BJ)": 104.2, "r²SCAN-D4": 70.5, "LC-ωPBE-D3(BJ)": 147.1, "ωB97M-V in C-PCM": 107.4}]}, {"quantity": "the free energy of the whole reaction with the neutral reagent, between separate molecules with no explicit water at 25 °C, in kJ/mol", "methods_and_checks": ["Each cluster is a free molecule, whose name gives the bond that breaks after a dash, or as atoms 1 and 2 of its SMILES, and one step's rate isn't a film's etch rate. The functionals' values are def2-TZVPD single points by PySCF 2.15.1, in SMD water unless another continuum is named, on B3LYP-D4's structures, which a learned potential proposed, and with B3LYP-D4's vibrations. Any CCSD(T) is Psi4 1.11's DLPNO, with MP2's correction to the basis limit and ωB97M-V's solvation. The separate reactants are the cluster alone, and the etchant with its waters, each at 1 mol/L but for water, which is pure.", "Against eight measured equilibria, ωB97M-V's net reactions are 28 kJ/mol (109%) too favourable for the four in which HF replaces a borate's OH, and 6 (47%) off on average for the rest.", {"for": ["HF"], "about": "Against the NBS tables (Wagman et al., J. Phys. Chem. Ref. Data 11, Suppl. 2, 1982), ωB97M-V in SMD hydrates a lone HF 14 kJ/mol (43%) too weakly, and a water 4 kJ/mol (16%) too strongly, which by itself makes the side with HF too high."}], "members": [{"member": "water", "ωB97M-V": -26.3, "PBE0-D3(BJ)": -20.5, "r²SCAN-D4": -33.1, "LC-ωPBE-D3(BJ)": -21.9, "CCSD(T)": -24.6, "ωB97M-V in C-PCM": -30.2}, {"member": "HF", "ωB97M-V": -57.3, "PBE0-D3(BJ)": -48.9, "r²SCAN-D4": -64.4, "LC-ωPBE-D3(BJ)": -51.9, "CCSD(T)": -51.0, "ωB97M-V in C-PCM": -57.8}, {"member": "H₂O₂, as an oxidant", "ωB97M-V": -383.8, "PBE0-D3(BJ)": -378.7, "r²SCAN-D4": -382.3, "LC-ωPBE-D3(BJ)": -384.0, "CCSD(T)": -395.0, "ωB97M-V in C-PCM": -377.8}], "agreement": {"margin": 4.0, "all methods": {"on_each_member's_sign": {"agree": 3, "disagree": 0}, "on_each_pair's_order": {"agree": 3, "disagree": 0}}, "PBE0-D3(BJ) against ωB97M-V": {"on_each_member's_sign": {"agree": 3, "disagree": 0}, "on_each_pair's_order": {"agree": 3, "disagree": 0}, "mean_difference": 6.43, "mean_absolute_difference_as_percent_of_the_mean_size": 4.1, "mean_absolute_difference_in_changes_between_members_as_percent_of_their_mean_size": 0.9}, "r²SCAN-D4 against ωB97M-V": {"on_each_member's_sign": {"agree": 3, "disagree": 0}, "on_each_pair's_order": {"agree": 3, "disagree": 0}, "mean_difference": -4.13, "mean_absolute_difference_as_percent_of_the_mean_size": 3.3, "mean_absolute_difference_in_changes_between_members_as_percent_of_their_mean_size": 2.4}, "LC-ωPBE-D3(BJ) against ωB97M-V": {"on_each_member's_sign": {"agree": 3, "disagree": 0}, "on_each_pair's_order": {"agree": 3, "disagree": 0}, "mean_difference": 3.2, "mean_absolute_difference_as_percent_of_the_mean_size": 2.1, "mean_absolute_difference_in_changes_between_members_as_percent_of_their_mean_size": 1.6}, "CCSD(T) against ωB97M-V": {"on_each_member's_sign": {"agree": 3, "disagree": 0}, "on_each_pair's_order": {"agree": 3, "disagree": 0}, "mean_difference": -1.07, "mean_absolute_difference_as_percent_of_the_mean_size": 4.1, "mean_absolute_difference_in_changes_between_members_as_percent_of_their_mean_size": 4.9}, "ωB97M-V in C-PCM against ωB97M-V": {"on_each_member's_sign": {"agree": 3, "disagree": 0}, "on_each_pair's_order": {"agree": 3, "disagree": 0}, "mean_difference": 0.533, "mean_absolute_difference_as_percent_of_the_mean_size": 2.2, "mean_absolute_difference_in_changes_between_members_as_percent_of_their_mean_size": 2.8}}}]}